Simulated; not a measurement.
{"formula": "Pt3In", "space_group": "I4/mmm", "property": "Bader charges", "method": {"name": "r²SCAN, with Bader's analysis of the density", "program": "our DFT code", "known_error": "In our tests on over 100 crystals, our DFT code's and VASP's mean charges of an element differed by 0.01 e in the median, and by about 0.3 e at most, in perchlorates, where our DFT code's match a calculation with all the electrons."}, "notes": ["A Bader charge is not an oxidation state: in a salt it's usually smaller, and in an alloy it also counts how the atoms share the space.", "Our own script averages the atoms' charges, and gives any maximum of the density on a bond between two like atoms of a non-metal or metalloid to those atoms.", "Electrons between the atoms, as in an electride, count as an atom's unless the density has a maximum there.", "The values leave out spin–orbit coupling."], "values": {"mean_charges_e": {"Pt": -0.38, "In": 1.13}, "mean_basin_volumes_Å3": {"Pt": 17.4, "In": 12.9}}, "structure": {"cell": {"a": 4.085, "c": 15.584}, "sites": [["Pt", "4c", 0, 0.5, 0], ["Pt", "4d", 0, 0.5, 0.25], ["Pt", "4e", 0, 0, 0.125], ["In", "4e", 0, 0, 0.3753]], "relaxed_in": "r²SCAN", "starting_structure": "a calculated one from the Alexandria database"}, "ground_state": {"method": "r²SCAN", "program": "our DFT code", "energy_above_hull_meV_per_atom": 33, "magnetic_order": "none"}, "notes_on_the_results": {"notes": ["The remaining notes are on the crystal's structure and ground state.", "The crystal lies 33 meV per atom above another structure of this formula, a measured one (COD 9009698) in space group Pm-3m."]}, "run_times": {"this_property": ["Our DFT code, r²SCAN single point with Bader charges (8 atoms, 800 k-points): 31 s on 4 vCPUs (Intel Xeon)."]}}